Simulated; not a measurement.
{"material": "amorphous Al₄₅Si₃₅Ti₁₃Ba₇ oxide", "nominal_atomic_percent": {"Al": 16.64, "Ba": 2.59, "O": 63.03, "Si": 12.94, "Ti": 4.81}, "how_its_cells_were_made": "The learned potential PET-MAD-S 1.6 cooled 6 melts of about 100 atoms (starting temperature 3700 to 4400 K) at 82 to 97 K/ps, with its pressure corrected to DFT's, to 45% of their starting temperature, and then to 300 K in a few ps. VASP, in r²SCAN+rVV10 without spin, then relaxed each glass's atoms and volume at 0 K. Springs kept the hot anions from pairing. So fast a quench leaves more disorder than a real glass has, and the composition may really crystallise or unmix.", "cell": "Number 2 of 6. One cell's values scatter about the glass's.", "atoms_in_the_cell": {"Al": 18, "Ba": 2, "O": 65, "Si": 13, "Ti": 5}, "structure": {"method": "A learned potential's quench, last relaxed in r²SCAN+rVV10 by our DFT code.", "cubic_cell_side_angstrom": 11.051, "positions_angstrom": {"Al": [[1.56, 8.92, 9.42], [7.43, 2.57, 2.82], [7.2, 5.75, 3.44], [5.19, 10.76, 1.09], [6.81, 3.1, 5.28], [9.73, 0.79, 3.83], [5.66, 7.63, 7.79], [6.87, 10.96, 4.19], [7.37, 10.7, 9.97], [5.13, 4.39, 1.72], [4.51, 8.85, 5.6], [8.2, 8.14, 0.06], [7.06, 3.75, 10.99], [9.65, 6.07, 8.96], [9.79, 9.11, 8.73], [1.45, 1.78, 2.91], [5.47, 8.67, 3.09], [8.24, 10.91, 1.66]], "Ba": [[11.0, 1.13, 10.46], [0.22, 3.48, 6.8]], "O": [[9.92, 7.53, 8.09], [6.55, 10.76, 2.31], [4.6, 7.21, 6.42], [1.43, 7.63, 1.3], [8.61, 4.76, 8.44], [8.7, 4.16, 0.39], [5.46, 9.39, 7.21], [4.3, 7.68, 4.07], [4.19, 1.06, 1.07], [6.79, 6.07, 5.19], [3.18, 5.08, 4.88], [2.95, 1.77, 5.98], [1.82, 7.23, 9.26], [8.72, 9.12, 1.46], [7.58, 2.84, 6.81], [8.72, 1.47, 2.48], [0.12, 0.72, 2.98], [1.03, 0.03, 5.74], [10.36, 7.62, 3.49], [9.17, 6.64, 10.74], [8.64, 10.35, 3.69], [5.47, 5.44, 3.1], [7.4, 10.88, 5.95], [5.17, 0.88, 6.64], [9.35, 2.13, 8.32], [9.77, 10.46, 7.57], [1.9, 9.66, 7.89], [4.14, 2.84, 8.03], [3.5, 2.97, 10.46], [3.71, 3.51, 1.94], [7.18, 0.26, 8.32], [6.98, 7.77, 3.2], [1.73, 2.04, 1.2], [0.1, 5.19, 9.07], [2.02, 5.54, 2.65], [6.44, 3.13, 1.5], [0.66, 5.59, 4.96], [7.29, 7.21, 7.44], [4.09, 6.93, 0.61], [4.37, 9.35, 1.89], [1.84, 5.32, 0.01], [2.72, 0.75, 3.61], [1.53, 2.33, 8.73], [5.89, 10.31, 10.66], [0.71, 8.37, 5.82], [7.6, 3.98, 3.9], [6.63, 7.53, 0.38], [5.79, 5.07, 0.15], [2.76, 9.45, 10.62], [1.33, 3.26, 3.94], [5.15, 3.41, 5.67], [7.04, 2.95, 9.48], [6.7, 1.67, 4.19], [11.05, 9.55, 9.86], [8.41, 6.06, 2.22], [2.6, 4.74, 8.65], [5.2, 6.94, 9.26], [10.78, 5.46, 1.46], [5.58, 9.77, 4.5], [8.26, 9.16, 9.68], [3.05, 9.91, 5.59], [8.43, 0.46, 0.03], [8.67, 8.03, 5.25], [9.32, 5.82, 5.99], [9.6, 1.42, 5.45]], "Si": [[5.45, 6.68, 10.81], [4.37, 2.3, 6.56], [2.88, 3.16, 8.99], [1.49, 9.64, 6.39], [8.0, 6.78, 6.1], [3.29, 2.36, 0.89], [1.58, 5.69, 9.49], [1.24, 6.01, 1.34], [9.27, 5.53, 0.97], [1.78, 4.8, 4.05], [2.51, 0.46, 5.13], [6.23, 10.84, 7.1], [8.1, 3.25, 8.32]], "Ti": [[8.74, 8.44, 3.3], [10.6, 7.07, 5.21], [3.05, 8.39, 0.91], [8.86, 0.79, 7.0], [4.67, 6.04, 4.84]]}}, "density": {"method": "The volume that VASP's r²SCAN+rVV10 gave after the learned potential's quench.", "known_error": "It was 4% from the measured density (root mean square) in 45 oxide glasses and dense films.", "g_per_cm3": 2.96}, "thermal_conductivity": {"method": "Calculated by the harmonic theory of Allen and Feldman, in r²SCAN+rVV10 without spin, by our plane-wave PAW DFT code. That relaxed the cell's atoms again at its volume, to 0.003 eV/Å, and found its force constants by perturbation theory, at 500 eV and Γ. They were interpolated to 4×4×4 wavevectors, with the long-ranged forces of the Born charges. A mode's diffusivity sums its couplings to the others by the heat flux, and we gave that sum's delta function a Gaussian's standard deviation of 1.4 meV, which is four spacings of the lower half of the modes. The modes have Bose–Einstein statistics, and the structure is frozen at every temperature. Anharmonicity, the long free paths of sound waves, any electrons' heat and a film's interfaces are left out.", "known_error": "It usually reads low, and it failed its check on films. For about 55 bulk oxide glasses at room temperature, it gave a median 0.8 of the measured value, and 0.65 to 1.1 for eight in ten. About a quarter of those were measured as diffusivities, which we multiplied by our own heat capacities. For 19 oxide and nitride films the median was 0.8 too, but that range was 0.5 to 1.6, and it predicted the changes between one laboratory's films no better than assuming none. In–Zn and In–Ga–Zn oxides read 0.45 to 0.75, and no oxide of Hf or Zr could be checked. Other temperatures are nearly unchecked, and the cold values can be much lower still, as Si₃N₄'s was at 100 K.", "at_300_k_w_per_m_k": 0.913, "along_x_y_and_z_at_300_k_w_per_m_k": [0.864, 0.931, 0.945], "by_temperature_w_per_m_k": {"100 K": 0.435, "150 K": 0.619, "200 K": 0.749, "250 K": 0.843, "300 K": 0.913, "400 K": 1.01, "500 K": 1.06, "600 K": 1.1}}, "dielectric_response": {"method": "Perturbation theory in r²SCAN+rVV10 by our DFT code, on a shifted 2×2×2 mesh, with the ions' part from the harmonic modes at Γ. One soft mode can dominate that part in a cell.", "known_error": "These weren't themselves checked against measurements. In 356 oxide cells both constants were a median 2% above those of a method in VASP, whose static constant erred by about 25% against measured oxides. That one was 1.6 to 1.8 times too high for five of nine films with much La or Zr, and only 0.4 to 0.6 of the four highest measured constants, those of Nb₂O₅, SrTa₂O₆, LaLuO₃ and a bismuth borate.", "electronic_dielectric_constant": 2.76, "static_dielectric_constant": 7.61, "mean_born_charges_e": {"Al": 2.74, "Ba": 2.66, "O": -1.8, "Si": 3.27, "Ti": 3.92}}, "run_times": ["r²SCAN+rVV10 relaxation, perturbation theory with a field and Allen–Feldman sums in our DFT code (103 atoms): 447 s on 16 vCPUs (AMD EPYC)."]}